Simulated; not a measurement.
{"formula": "Bi2Sb2Te3", "space_group": "R-3m", "property": "phonon-limited electrical resistivity", "method": {"name": "An attempt at harmonic phonons and their coupling to the electrons by linear response in PBEsol, with spin–orbit coupling", "program": "dft", "known_error": "In our tests on 16 heavy metals it gave 0.6 to 1.3 times the measured resistivities, and typically 0.85 times."}, "notes": ["It's in PBEsol since we don't run r²SCAN's linear response with spin–orbit coupling."], "caution": "Some of these results are doubtful; see the notes after them.", "structure": {"cell": {"a": 4.372, "c": 42.358}, "sites": [["Bi", "6c", 0, 0, 0.1468], ["Sb", "6c", 0, 0, 0.2879], ["Te", "3a", 0, 0, 0], ["Te", "6c", 0, 0, 0.4181]], "relaxed_in": "r²SCAN+rVV10", "starting_structure": "a calculated one from the Materials Project"}, "values": {"resistivity_300K_microohm_cm": null}, "ground_state": {"method": "r²SCAN+rVV10", "program": "dft", "energy_above_hull_meV_per_atom": 95, "magnetic_order": "none"}, "notes_on_the_results": {"notes": ["No value is given. On its mesh of k-points, and without spin–orbit coupling, PBEsol gives it a gap of about 0.2 eV, so the linear response wasn't started. The crystal may be a semiconductor, or a semimetal whose small pockets that mesh misses.", "The run wasn't on the structure given, but on the one to which it relaxes again in PBEsol without dispersion forces or spin–orbit coupling.", "The remaining notes are on the crystal's structure and ground state.", "The ground state's bands, in r²SCAN+rVV10, touch or overlap only slightly, and that functional can close a real gap."]}, "run_times": {"this_property": ["PBEsol single point (7 atoms, 49 k-points): 5 s on 4 vCPUs (AMD EPYC).", "PBEsol relaxation, 2 runs (7 atoms, 7 steps): 12 s (100 k-points) and 14 s (196 k-points) on 4 vCPUs (AMD EPYC).", "Together these used 2.1 vCPU-minutes."]}}